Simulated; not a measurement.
{"material": "amorphous Ga₀.₆P₀.₄O₁.₉ on GaN", "family": "amorphous insulators on GaN and silicon carbide", "design": {"channel": "GaN", "host": "Ga", "guest": "P", "share": 0.4, "nitrogen": 0}, "what": "one cell of amorphous Ga₀.₆P₀.₄O₁.₉", "formula": "Ga24O76P16", "method": "Quenched from the melt with the learned potential PET-MAD, which also gave the vibrations, and relaxed with its cell in r²SCAN (our DFT code). The gap with vibrations is from one snapshot, so its difference from the gap at rest is noisy. A gap is at Γ. It passes over one filled level for every 20 anions, and up to as many empty ones that are spread over fewer than ten atoms. The optical permittivity is from r²SCAN in VASP.", "check_against_measurements": {"summary": "Barriers for holes were compared with 18 photoemission values from three groups, mostly of simple oxides on GaN. A change of insulator within one group's values was 0.63 eV off, against 1.03 eV for predicting no change, but among the metal oxides alone it was hardly better than predicting no change. Barriers for electrons failed the same check (1.6 eV off, no better than no change), and oxynitrides, the interface's own dipole and the other properties are unchecked.", "properties": {"barrier for holes": {"bar": "missed, with an error in a change of 0.63 eV, where 0.5 was allowed and predicting no change gives 1.03", "least_change_taken_as_resolved": "0.65 eV"}}, "failed": {"barrier for electrons": "an error in a change of 1.63 eV, against a bar of 0.50 and 1.60 for predicting no change"}}, "known_limit": "Against 12 measured cases on GaN and SiC, ten of this method's conduction edges were within about 0.8 eV, as often high as low. MgO's was about 3 eV too low, and that of an oxide of Al and Ti 1.5 eV too high. So a change in the barrier for electrons between insulators was no better than predicting none.", "caveats": ["By our own rule, a cell is partly crystallised if its cations' strongest Bragg peak is over half a perfect crystal's. Glassy ones have 0.15 to 0.4 of it, and some lie between.", "The hybrid's gaps of these glasses can miss those of real films by about 2 eV either way. Silica's is 9.9 eV against a measured 8.9 (Afanas'ev and Stesmans, 2000), and MgO's barriers on GaN are 2.3 eV for holes and 0.1 for electrons, against a measured 1.2 and 2.8 (Supardan and colleagues, 2019)."], "quench_ps": 14.4, "partly_crystallised": false, "density_g_cm3": 3.096, "optical_permittivity_zz": 2.354, "gap_ev": {"r2scan": 3.447, "hse06": 4.639, "dielectric_dependent_pbe0": 7.221, "dielectric_dependent_pbe0_with_vibrations": 6.89}, "cations": {"Ga": {"anions_around": 4.375, "median_bond_angstrom": 1.871}, "P": {"anions_around": 4.0, "median_bond_angstrom": 1.535}}, "largest_force_left_ev_angstrom": 0.038, "structure_from_learned_potential": {"lattice_angstrom": [[12.189, 0.0, 0.0], [0.0, 12.189, 0.0], [0.0, 0.0, 12.189]], "sites_fractional": [["O", 0.546, 0.1232, 0.7082], ["O", 0.1681, 0.1428, 0.2307], ["O", 0.4535, 0.9637, 0.5581], ["O", 0.2023, 0.7031, 0.8269], ["O", 0.3565, 0.3698, 0.5264], ["O", 0.0492, 0.1542, 0.4406], ["O", 0.1032, 0.7483, 0.5329], ["P", 0.1802, 0.4736, 0.3103], ["O", 0.4975, 0.5996, 0.9544], ["O", 0.8409, 0.2729, 0.5431], ["O", 0.3121, 0.5406, 0.0324], ["O", 0.8203, 0.3842, 0.8029], ["O", 0.5773, 0.0406, 0.3646], ["O", 0.5738, 0.7866, 0.1796], ["Ga", 0.5489, 0.0719, 0.5045], ["O", 0.2092, 0.2554, 0.8695], ["P", 0.4857, 0.8738, 0.1994], ["Ga", 0.3177, 0.6785, 0.7299], ["O", 0.1823, 0.9024, 0.335], ["O", 0.1957, 0.4219, 0.6595], ["O", 0.2761, 0.0545, 0.0111], ["P", 0.8245, 0.3184, 0.1006], ["P", 0.581, 0.6717, 0.4421], ["Ga", 0.1162, 0.0094, 0.2468], ["P", 0.764, 0.1999, 0.4805], ["O", 0.2993, 0.7767, 0.448], ["Ga", 0.2105, 0.6074, 0.1152], ["O", 0.9607, 0.9837, 0.5115], ["O", 0.5383, 0.9886, 0.1754], ["Ga", 0.3424, 0.4558, 0.6545], ["Ga", 0.5324, 0.2685, 0.6673], ["Ga", 0.5017, 0.4803, 0.8399], ["O", 0.2198, 0.8655, 0.9456], ["O", 0.3871, 0.5543, 0.7689], ["O", 0.6468, 0.0372, 0.8662], ["O", 0.0821, 0.0211, 0.9594], ["Ga", 0.8105, 0.5997, 0.3836], ["O", 0.1277, 0.3667, 0.3473], ["O", 0.3779, 0.8602, 0.137], ["O", 0.4568, 0.4078, 0.9718], ["P", 0.0775, 0.4507, 0.6782], ["O", 0.0515, 0.5732, 0.69], ["Ga", 0.904, 0.9287, 0.6428], ["O", 0.0069, 0.3977, 0.5913], ["O", 0.8964, 0.7851, 0.6553], ["Ga", 0.2135, 0.6501, 0.4907], ["O", 0.1342, 0.5079, 0.1975], ["O", 0.8412, 0.9777, 0.9009], ["O", 0.4597, 0.1382, 0.8929], ["P", 0.6379, 0.0386, 0.253], ["Ga", 0.8599, 0.2795, 0.9026], ["Ga", 0.161, 0.2218, 0.3522], ["Ga", 0.4267, 0.8134, 0.5306], ["O", 0.0305, 0.8044, 0.8883], ["O", 0.1532, 0.9265, 0.1257], ["O", 0.9119, 0.5915, 0.4971], ["O", 0.775, 0.4853, 0.6344], ["P", 0.7261, 0.4196, 0.7293], ["O", 0.4853, 0.6294, 0.3704], ["O", 0.4462, 0.3672, 0.733], ["Ga", 0.3006, 0.8206, 0.2785], ["P", 0.3478, 0.2441, 0.5248], ["O", 0.0184, 0.9872, 0.729], ["O", 0.6894, 0.1236, 0.5461], ["O", 0.1461, 0.5628, 0.3939], ["O", 0.7833, 0.2252, 0.0231], ["Ga", 0.8723, 0.4331, 0.5298], ["Ga", 0.3555, 0.9633, 0.6851], ["O", 0.7248, 0.9452, 0.2569], ["O", 0.2996, 0.6001, 0.5965], ["O", 0.6431, 0.4902, 0.7917], ["O", 0.6694, 0.5853, 0.4508], ["O", 0.5253, 0.7027, 0.5525], ["P", 0.4382, 0.5194, 0.0297], ["O", 0.8967, 0.3854, 0.0227], ["Ga", 0.174, 0.8745, 0.4851], ["O", 0.1302, 0.6933, 0.0234], ["P", 0.9604, 0.0685, 0.4175], ["O", 0.831, 0.4467, 0.3807], ["O", 0.7273, 0.3849, 0.1544], ["P", 0.5289, 0.0636, 0.8176], ["O", 0.4708, 0.9564, 0.7941], ["O", 0.7749, 0.9836, 0.7066], ["O", 0.2986, 0.2044, 0.4168], ["O", 0.8036, 0.1614, 0.8071], ["O", 0.4807, 0.5223, 0.1494], ["P", 0.1436, 0.7607, 0.9193], ["O", 0.6698, 0.3169, 0.6801], ["O", 0.8832, 0.2756, 0.2065], ["Ga", 0.4025, 0.5723, 0.2637], ["O", 0.2142, 0.9787, 0.5812], ["P", 0.1838, 0.9718, 0.0135], ["O", 0.2901, 0.6762, 0.2299], ["O", 0.4785, 0.2114, 0.526], ["O", 0.6745, 0.1427, 0.208], ["O", 0.3516, 0.8107, 0.6693], ["O", 0.6956, 0.2618, 0.3963], ["Ga", 0.9854, 0.9489, 0.8713], ["Ga", 0.3056, 0.1376, 0.8857], ["P", 0.0931, 0.2648, 0.8186], ["Ga", 0.1445, 0.0699, 0.68], ["O", 0.3065, 0.463, 0.3073], ["Ga", 0.9769, 0.6785, 0.5978], ["O", 0.8425, 0.1188, 0.4095], ["O", 0.3003, 0.1886, 0.6241], ["O", 0.26, 0.0389, 0.7783], ["O", 0.0887, 0.2059, 0.7073], ["O", 0.0051, 0.2252, 0.8957], ["O", 0.0589, 0.3897, 0.7952], ["P", 0.7713, 0.0439, 0.8176], ["Ga", 0.7023, 0.7974, 0.2685], ["O", 0.8089, 0.6979, 0.2755], ["O", 0.9782, 0.0084, 0.3094], ["Ga", 0.7717, 0.3403, 0.292], ["O", 0.6286, 0.7808, 0.4019], ["O", 0.4411, 0.8687, 0.3209]]}, "structure_after_r2scan": {"lattice_angstrom": [[11.864, 0.153, 0.142], [0.153, 12.114, -0.028], [0.142, -0.028, 12.637]], "sites_fractional": [["O", 0.5413, 0.122, 0.706], ["O", 0.1793, 0.1404, 0.2332], ["O", 0.4541, 0.9659, 0.5543], ["O", 0.2192, 0.7026, 0.8302], ["O", 0.3355, 0.3726, 0.5337], ["O", 0.0536, 0.1549, 0.4391], ["O", 0.0911, 0.7495, 0.5338], ["P", 0.1862, 0.4763, 0.3032], ["O", 0.4867, 0.6102, 0.9445], ["O", 0.8584, 0.2743, 0.5484], ["O", 0.3147, 0.5249, 0.0349], ["O", 0.7828, 0.3853, 0.8275], ["O", 0.6139, 0.0223, 0.3945], ["O", 0.5755, 0.7927, 0.1946], ["Ga", 0.5522, 0.0759, 0.5161], ["O", 0.1892, 0.2505, 0.8613], ["P", 0.4887, 0.8821, 0.2274], ["Ga", 0.3147, 0.6832, 0.7126], ["O", 0.1717, 0.9017, 0.3339], ["O", 0.201, 0.4348, 0.7171], ["O", 0.2636, 0.0577, 0.0028], ["P", 0.8167, 0.3156, 0.1096], ["P", 0.5855, 0.6609, 0.4335], ["Ga", 0.1174, 0.0106, 0.2424], ["P", 0.7708, 0.2085, 0.494], ["O", 0.2881, 0.7719, 0.4407], ["Ga", 0.2154, 0.6081, 0.1123], ["O", 0.9843, 0.9699, 0.5004], ["O", 0.5437, 0.9972, 0.2154], ["Ga", 0.3408, 0.458, 0.6579], ["Ga", 0.5382, 0.2703, 0.6686], ["Ga", 0.5034, 0.4944, 0.8292], ["O", 0.2203, 0.8651, 0.9483], ["O", 0.404, 0.5681, 0.7443], ["O", 0.6379, 0.0218, 0.8533], ["O", 0.0699, 0.0167, 0.9491], ["Ga", 0.8226, 0.5905, 0.3887], ["O", 0.1331, 0.369, 0.3387], ["O", 0.3777, 0.8813, 0.1692], ["O", 0.4777, 0.4135, 0.9569], ["P", 0.0785, 0.4564, 0.6939], ["O", 0.0376, 0.5771, 0.7039], ["Ga", 0.908, 0.9309, 0.6358], ["O", 0.0419, 0.4076, 0.589], ["O", 0.8828, 0.7896, 0.6532], ["Ga", 0.2046, 0.6503, 0.4878], ["O", 0.1372, 0.5123, 0.1963], ["O", 0.8383, 0.972, 0.8816], ["O", 0.4482, 0.129, 0.8839], ["P", 0.6581, 0.0317, 0.2786], ["Ga", 0.8351, 0.2775, 0.9149], ["Ga", 0.1682, 0.2228, 0.3483], ["Ga", 0.4241, 0.8206, 0.5061], ["O", 0.0347, 0.7986, 0.8814], ["O", 0.138, 0.9341, 0.118], ["O", 0.9187, 0.5893, 0.502], ["O", 0.814, 0.4794, 0.6534], ["P", 0.7277, 0.4287, 0.7288], ["O", 0.5073, 0.6166, 0.3481], ["O", 0.4439, 0.3668, 0.7342], ["Ga", 0.2959, 0.8137, 0.2896], ["P", 0.3373, 0.2466, 0.5273], ["O", 0.0238, 0.9823, 0.717], ["O", 0.6838, 0.148, 0.5604], ["O", 0.1509, 0.5665, 0.3844], ["O", 0.7664, 0.2241, 0.0389], ["Ga", 0.8969, 0.4308, 0.5334], ["Ga", 0.3498, 0.9573, 0.6739], ["O", 0.743, 0.9339, 0.2607], ["O", 0.2749, 0.5941, 0.5975], ["O", 0.6392, 0.5168, 0.7626], ["O", 0.6767, 0.5744, 0.4561], ["O", 0.5094, 0.6939, 0.5297], ["P", 0.4453, 0.5206, 0.0192], ["O", 0.8807, 0.383, 0.0272], ["Ga", 0.1484, 0.8812, 0.4826], ["O", 0.1359, 0.6907, 0.0177], ["P", 0.9674, 0.0667, 0.4183], ["O", 0.8578, 0.4386, 0.3867], ["O", 0.7251, 0.3836, 0.1768], ["P", 0.5193, 0.0556, 0.8076], ["O", 0.4638, 0.9493, 0.7793], ["O", 0.7778, 0.0006, 0.6947], ["O", 0.3026, 0.2073, 0.4186], ["O", 0.7797, 0.1654, 0.8172], ["O", 0.4951, 0.5261, 0.1313], ["P", 0.1502, 0.7581, 0.9172], ["O", 0.6717, 0.3356, 0.6656], ["O", 0.8906, 0.2702, 0.2026], ["Ga", 0.4152, 0.5681, 0.2484], ["O", 0.2125, 0.9793, 0.5711], ["P", 0.1719, 0.9734, 0.0082], ["O", 0.3006, 0.6774, 0.2185], ["O", 0.4706, 0.2149, 0.5359], ["O", 0.6934, 0.1387, 0.2406], ["O", 0.3469, 0.8094, 0.646], ["O", 0.7094, 0.2702, 0.4078], ["Ga", 0.9879, 0.9423, 0.8534], ["Ga", 0.2905, 0.1327, 0.8768], ["P", 0.0697, 0.2611, 0.8155], ["Ga", 0.1484, 0.082, 0.6649], ["O", 0.3161, 0.4624, 0.2959], ["Ga", 0.9686, 0.6771, 0.6062], ["O", 0.8429, 0.107, 0.4378], ["O", 0.2761, 0.1897, 0.6167], ["O", 0.2537, 0.0387, 0.7671], ["O", 0.0648, 0.2029, 0.708], ["O", 0.9829, 0.2218, 0.8941], ["O", 0.0277, 0.3856, 0.7916], ["P", 0.7648, 0.0439, 0.8091], ["Ga", 0.7133, 0.7866, 0.271], ["O", 0.8201, 0.6809, 0.2774], ["O", 0.9744, 0.0198, 0.3073], ["Ga", 0.7899, 0.3375, 0.3012], ["O", 0.6408, 0.7695, 0.4019], ["O", 0.4422, 0.8645, 0.3445]]}, "run_times": ["r²SCAN and HSE06 on the channel's crystal in our DFT code (4 atoms): 11 s on 16 vCPUs (Intel Xeon).", "melt, quench and vibrations of the glass with PET-MAD, 6 runs (116 atoms): 2,805 to 2,894 s each on 4 vCPUs (AMD EPYC).", "r²SCAN relaxation of the glass in our DFT code, 6 runs (116 atoms): 297 to 916 s each on 16 vCPUs (AMD EPYC, Intel Xeon).", "levels of the glass in our DFT code, once with HSE06 and twice with dielectric-dependent PBE0, 6 runs (116 atoms): 390 to 702 s each on 16 vCPUs (AMD EPYC, Intel Xeon).", "melt and quench of the insulator on the channel with PET-MAD, 10 runs (299 atoms): 744 to 16,511 s each on 16 vCPUs (AMD EPYC, Intel Xeon).", "r²SCAN relaxation of the stack in our DFT code, 10 runs (389 atoms): 490 to 1,019 s each on 16 vCPUs (AMD EPYC, Intel Xeon)."]}